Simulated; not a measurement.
{"material": "amorphous Ti₂₉Te₇₁ oxide", "nominal_atomic_percent": {"O": 66.67, "Te": 23.67, "Ti": 9.67}, "how_its_cells_were_made": "The learned potential PET-MAD-S 1.6 cooled 6 melts of about 102 atoms (starting temperature 3000 to 3500 K) at 67 to 78 K/ps, with its pressure corrected to DFT's, to 45% of their starting temperature, and then to 300 K in a few ps. VASP, in r²SCAN+rVV10 without spin, then relaxed each glass's atoms and volume at 0 K. Springs kept the hot anions from pairing. So fast a quench leaves more disorder than a real glass has, and the composition may really crystallise or unmix.", "cell": "Number 3 of 6. One cell's values scatter about the glass's.", "atoms_in_the_cell": {"O": 66, "Te": 24, "Ti": 9}, "structure": {"method": "A learned potential's quench, last relaxed in r²SCAN+rVV10 by our DFT code.", "cubic_cell_side_angstrom": 11.275, "positions_angstrom": {"O": [[8.94, 0.25, 7.17], [8.88, 3.6, 8.06], [5.82, 1.26, 2.16], [9.81, 9.34, 6.02], [9.08, 6.31, 7.79], [6.2, 6.81, 11.21], [4.74, 8.79, 9.76], [11.14, 2.3, 7.48], [4.58, 4.75, 0.76], [2.49, 4.12, 4.21], [6.51, 1.41, 6.75], [9.99, 0.11, 9.86], [8.63, 7.45, 10.69], [4.53, 5.58, 9.38], [2.44, 1.29, 4.37], [6.39, 3.45, 9.04], [3.94, 8.66, 4.58], [10.33, 0.04, 3.51], [2.8, 3.2, 8.61], [10.75, 5.89, 9.99], [8.7, 2.81, 10.89], [5.01, 4.02, 3.87], [8.38, 1.14, 1.77], [1.94, 4.57, 1.78], [1.21, 10.53, 11.26], [11.09, 6.91, 5.56], [3.53, 2.51, 2.28], [3.75, 10.88, 0.53], [7.71, 8.04, 1.8], [2.09, 5.16, 10.34], [6.57, 10.43, 8.28], [0.46, 0.04, 5.95], [6.46, 1.16, 10.91], [4.12, 11.0, 3.01], [6.68, 5.31, 7.17], [1.8, 9.03, 6.83], [10.92, 8.82, 10.35], [4.21, 9.49, 7.21], [8.9, 9.04, 8.56], [2.27, 0.5, 8.68], [6.62, 10.05, 3.24], [2.4, 8.81, 1.8], [3.68, 6.25, 3.04], [10.93, 4.7, 3.64], [8.91, 6.34, 4.74], [1.51, 9.41, 4.25], [11.07, 7.92, 7.86], [7.9, 0.69, 4.49], [10.95, 1.26, 0.7], [2.45, 6.76, 5.34], [6.78, 5.77, 2.73], [5.01, 8.56, 1.97], [3.78, 4.93, 6.82], [5.44, 6.18, 5.1], [8.98, 2.83, 5.51], [11.09, 3.9, 0.51], [4.86, 1.24, 8.75], [9.82, 6.42, 1.82], [0.41, 2.79, 5.14], [7.36, 7.93, 6.1], [6.78, 7.47, 8.64], [1.24, 5.39, 7.56], [1.01, 6.91, 3.09], [2.72, 7.22, 8.35], [10.26, 8.56, 3.56], [7.62, 3.18, 3.12]], "Te": [[4.23, 1.58, 3.76], [9.17, 1.72, 3.56], [6.73, 9.08, 9.58], [10.22, 3.73, 6.54], [7.09, 2.35, 1.03], [1.38, 1.61, 6.32], [3.08, 9.07, 8.68], [10.24, 10.17, 7.79], [8.09, 6.37, 0.9], [2.98, 9.91, 5.58], [5.56, 10.58, 1.6], [10.56, 10.46, 0.12], [2.24, 10.66, 1.64], [4.41, 6.41, 11.05], [0.67, 5.61, 0.21], [0.97, 3.46, 3.23], [5.86, 7.07, 6.85], [7.71, 4.95, 8.74], [10.51, 2.44, 10.58], [7.34, 11.12, 6.18], [6.38, 8.14, 3.22], [3.25, 1.7, 9.66], [6.77, 1.58, 8.9], [6.85, 4.64, 4.22]], "Ti": [[3.64, 5.39, 5.11], [10.03, 7.5, 9.42], [2.85, 5.08, 8.47], [2.55, 7.71, 3.39], [10.92, 9.92, 4.47], [1.16, 7.06, 6.82], [9.29, 7.33, 6.24], [10.5, 6.65, 3.56], [3.72, 4.47, 2.32]]}}, "density": {"method": "The volume that VASP's r²SCAN+rVV10 gave after the learned potential's quench.", "known_error": "It was 4% from the measured density (root mean square) in 45 oxide glasses and dense films.", "g_per_cm3": 5.27}, "thermal_conductivity": {"method": "Calculated by the harmonic theory of Allen and Feldman, in r²SCAN+rVV10 without spin, by our plane-wave PAW DFT code. That relaxed the cell's atoms again at its volume, to 0.003 eV/Å, and found its force constants by perturbation theory, at 500 eV and Γ. They were interpolated to 4×4×4 wavevectors, with the long-ranged forces of the Born charges. A mode's diffusivity sums its couplings to the others by the heat flux, and we gave that sum's delta function a Gaussian's standard deviation of 1 meV, which is four spacings of the lower half of the modes. The modes have Bose–Einstein statistics, and the structure is frozen at every temperature. Anharmonicity, the long free paths of sound waves, any electrons' heat and a film's interfaces are left out.", "known_error": "It usually reads low, and it failed its check on films. For about 55 bulk oxide glasses at room temperature, it gave a median 0.8 of the measured value, and 0.65 to 1.1 for eight in ten. About a quarter of those were measured as diffusivities, which we multiplied by our own heat capacities. For 19 oxide and nitride films the median was 0.8 too, but that range was 0.5 to 1.6, and it predicted the changes between one laboratory's films no better than assuming none. In–Zn and In–Ga–Zn oxides read 0.45 to 0.75, and no oxide of Hf or Zr could be checked. Other temperatures are nearly unchecked, and the cold values can be much lower still, as Si₃N₄'s was at 100 K.", "at_300_k_w_per_m_k": 0.628, "along_x_y_and_z_at_300_k_w_per_m_k": [0.625, 0.644, 0.614], "by_temperature_w_per_m_k": {"100 K": 0.324, "150 K": 0.44, "200 K": 0.524, "250 K": 0.585, "300 K": 0.628, "400 K": 0.683, "500 K": 0.714, "600 K": 0.732}}, "dielectric_response": {"method": "Perturbation theory in r²SCAN+rVV10 by our DFT code, on a shifted 2×2×2 mesh, with the ions' part from the harmonic modes at Γ. One soft mode can dominate that part in a cell.", "known_error": "These weren't themselves checked against measurements. In 356 oxide cells both constants were a median 2% above those of a method in VASP, whose static constant erred by about 25% against measured oxides. That one was 1.6 to 1.8 times too high for five of nine films with much La or Zr, and only 0.4 to 0.6 of the four highest measured constants, those of Nb₂O₅, SrTa₂O₆, LaLuO₃ and a bismuth borate.", "electronic_dielectric_constant": 4.86, "static_dielectric_constant": 27.2, "mean_born_charges_e": {"O": -2.39, "Te": 4.55, "Ti": 5.37}}, "run_times": ["r²SCAN+rVV10 relaxation, perturbation theory with a field and Allen–Feldman sums in our DFT code (99 atoms): 720 s on 16 vCPUs (AMD EPYC)."]}